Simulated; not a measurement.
{"formula": "Na4Ga3Si3O12Cl", "space_group": "P-43n", "property": "Raman spectrum", "method": {"name": "harmonic modes at Γ, from force constants, Born charges and Raman tensors by perturbation theory in r²SCAN, with Placzek's formula for a powder's areas at 532 nm and 300 K, off resonance", "program": "The DFT code, with our own scripts for the modes, their symmetries and their areas", "known_error": "In our tests on 40 insulators, half of 110 measured Raman lines were met within 1.4%, and nine in ten within 7%; the line of largest area was the one that is measured strongest in 8 of 10 crystals (whose spectra we took from memory), and no efficiency was set against a measured one."}, "notes": ["Strongest means of largest area. Widths aren't calculated, and a narrow line may stand taller.", "Only a few kinds of bond are examined in naming a mode's motion, so it may also stretch others.", "Polar modes are given at their transverse frequencies, with only the Raman area that is scattered within about 15 cm⁻¹ of those. Their longitudinal and oblique waves scatter at other frequencies, and are left out of the lines, the total and the shares.", "Stability away from Γ wasn't calculated.", "The remaining notes are on the crystal's structure and ground state.", "The gap in r²SCAN is typically 20 to 30% too narrow, by our tests."], "values": {"lines_allowed_by_symmetry": 32, "strongest_line_cm-1": 479, "strongest_line_percent_of_area": 61, "strongest_line_efficiency_1e-9_per_cm_per_sr": 43, "total_efficiency_1e-9_per_cm_per_sr": 70, "lines": [{"frequency_cm-1": 82, "symmetry": "T2", "area_percent_of_strongest": "<1", "kinetic_energy_and_motion": "O 42%, Ga 33%"}, {"frequency_cm-1": 106, "symmetry": "T2", "area_percent_of_strongest": "<1", "kinetic_energy_and_motion": "Cl 52%, Na 20%"}, {"frequency_cm-1": 116, "symmetry": "T2", "area_percent_of_strongest": "<1", "kinetic_energy_and_motion": "O 58%"}, {"frequency_cm-1": 122, "symmetry": "E", "area_percent_of_strongest": "<1", "kinetic_energy_and_motion": "O 35%, Ga 35%, Na 25%"}, {"frequency_cm-1": 143, "symmetry": "T2", "area_percent_of_strongest": 1, "kinetic_energy_and_motion": "Na 40%, Ga 25%, O 23%"}, {"frequency_cm-1": 184, "symmetry": "E", "area_percent_of_strongest": "<1", "kinetic_energy_and_motion": "Na 97%"}, {"frequency_cm-1": 186, "symmetry": "T2", "area_percent_of_strongest": 5, "kinetic_energy_and_motion": "Na 44%, Ga 33%, O 18%"}, {"frequency_cm-1": 189, "symmetry": "A1", "area_percent_of_strongest": 14, "kinetic_energy_and_motion": "Na 82%, O 18%"}, {"frequency_cm-1": 200, "symmetry": "T2", "area_percent_of_strongest": 1, "kinetic_energy_and_motion": "Na 61%, O 28%"}, {"frequency_cm-1": 213, "symmetry": "T2", "area_percent_of_strongest": "<1", "kinetic_energy_and_motion": "Na 65%, Cl 20%"}, {"frequency_cm-1": 226, "symmetry": "E", "area_percent_of_strongest": "<1", "kinetic_energy_and_motion": "Na 73%"}, {"frequency_cm-1": 244, "symmetry": "T2", "area_percent_of_strongest": 4, "kinetic_energy_and_motion": "O 52%, Ga 29%, Na 16%"}, {"frequency_cm-1": 269, "symmetry": "E", "area_percent_of_strongest": 1, "kinetic_energy_and_motion": "O 79%, Si 15%; shifts SiO₄ groups"}, {"frequency_cm-1": 272, "symmetry": "A1", "area_percent_of_strongest": 10, "kinetic_energy_and_motion": "O 83%, Na 17%"}, {"frequency_cm-1": 292, "symmetry": "T2", "area_percent_of_strongest": 7, "kinetic_energy_and_motion": "O 67%, Ga 27%"}, {"frequency_cm-1": 318, "symmetry": "E", "area_percent_of_strongest": "<1", "kinetic_energy_and_motion": "O 67%, Ga 31%"}, {"frequency_cm-1": 349, "symmetry": "T2", "area_percent_of_strongest": "<1", "kinetic_energy_and_motion": "O 56%, Ga 23%, Si 19%"}, {"frequency_cm-1": 355, "symmetry": "T2", "area_percent_of_strongest": "<1", "kinetic_energy_and_motion": "O 59%, Si 18%, Ga 16%"}, {"frequency_cm-1": 452, "symmetry": "T2", "area_percent_of_strongest": "<1", "kinetic_energy_and_motion": "O 62%, Si 35%; bends SiO₄ groups"}, {"frequency_cm-1": 479, "symmetry": "A1", "area_percent_of_strongest": 100, "kinetic_energy_and_motion": "O 99%; bends SiO₄ groups"}, {"frequency_cm-1": 480, "symmetry": "E", "area_percent_of_strongest": 2, "kinetic_energy_and_motion": "O 89%; bends SiO₄ groups"}, {"frequency_cm-1": 487, "symmetry": "E", "area_percent_of_strongest": "<1", "kinetic_energy_and_motion": "O 78%, Si 17%; bends SiO₄ groups"}, {"frequency_cm-1": 549, "symmetry": "E", "area_percent_of_strongest": 2, "kinetic_energy_and_motion": "O 71%, Si 21%; bends SiO₄ groups"}, {"frequency_cm-1": 561, "symmetry": "T2", "area_percent_of_strongest": 1, "kinetic_energy_and_motion": "O 64%, Ga 18%, Si 18%; bends SiO₄ groups"}, {"frequency_cm-1": 632, "symmetry": "T2", "area_percent_of_strongest": "<1", "kinetic_energy_and_motion": "O 59%, Si 29%; bends SiO₄ groups"}, {"frequency_cm-1": 642, "symmetry": "T2", "area_percent_of_strongest": 6, "kinetic_energy_and_motion": "O 63%, Si 25%; bends SiO₄ groups"}, {"frequency_cm-1": 924, "symmetry": "T2", "area_percent_of_strongest": 1, "kinetic_energy_and_motion": "O 67%, Si 33%; stretches Si–O antisymmetrically"}, {"frequency_cm-1": 939, "symmetry": "T2", "area_percent_of_strongest": 1, "kinetic_energy_and_motion": "O 65%, Si 35%; stretches Si–O antisymmetrically"}, {"frequency_cm-1": 943, "symmetry": "E", "area_percent_of_strongest": "<1", "kinetic_energy_and_motion": "O 97%; stretches Si–O symmetrically"}, {"frequency_cm-1": 945, "symmetry": "A1", "area_percent_of_strongest": 2, "kinetic_energy_and_motion": "O 100%; stretches Si–O symmetrically"}, {"frequency_cm-1": 951, "symmetry": "T2", "area_percent_of_strongest": 2, "kinetic_energy_and_motion": "O 65%, Si 35%; stretches Si–O antisymmetrically"}, {"frequency_cm-1": 1023, "symmetry": "E", "area_percent_of_strongest": "<1", "kinetic_energy_and_motion": "O 68%, Si 32%; stretches Si–O antisymmetrically"}], "optical_modes_by_where_symmetry_allows_them": {"Raman": "4A1 + 10E", "Raman and infrared": "18T2", "neither Raman nor infrared": "6A2 + 17T1"}, "mean_electronic_permittivity": 2.34}, "structure": {"cell": {"a": 8.942}, "sites": [["Na", "8e", 0.1731, 0.1731, 0.1731], ["Ga", "6c", 0.25, 0.5, 0], ["Si", "6d", 0.25, 0, 0.5], ["O", "24i", 0.0738, 0.3663, 0.6507], ["Cl", "2a", 0, 0, 0]], "relaxed_in": "r²SCAN", "starting_structure": "a calculated one from the Materials Project"}, "ground_state": {"method": "r²SCAN", "program": "dft", "energy_above_hull_meV_per_atom": 0, "magnetic_order": "none"}, "notes_on_the_results": {"notes": ["In the vibration at 479 cm⁻¹, with the largest move of an atom taken as 0.1 Å, the first-order changes of length include +0.03 Å for Si–O (1.63 Å long), +0.05 Å for Ga–O (1.83 Å long), −0.10 Å for Na–O (2.30 Å long) and +0.02 Å for Na–Cl (2.68 Å long)."]}, "run_times": {"this_property": ["r²SCAN DFPT Γ-point phonons, permittivity and Born charges with their ground state (46 atoms, 3×3×3 k-mesh, further k-points of its own for the field's response): 1.8 min on 16 vCPUs (AMD EPYC).", "r²SCAN DFPT Raman tensors and χ⁽²⁾ with their ground state (46 atoms, 2×2×2 k-mesh, 3×3×3 k-mesh for the density and further k-points of its own for the field's response): 76 s on 16 vCPUs (AMD EPYC).", "Together these used 49 vCPU-minutes."]}}